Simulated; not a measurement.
{"formula": "MnW2Cl10", "space_group": "C2/c", "property": "one free layer's structure and bands, and the energy to peel it off the crystal", "method": {"name": "r²SCAN+U+rVV10 (U = 1.7 eV on Mn and 3 eV on W), with HSE06 for the gap that is marked so", "program": "dft", "known_error": "Layers with moments or a Hubbard U are all but untested against measurement, and in our tests of r²SCAN+rVV10 on others its exfoliation energies lay within the wide scatter of measurements for three crystals and 35% under the one measurement for a fourth, the gaps of 11 monolayers were on average a fifth narrower than tunnelling spectra give on a substrate (which itself narrows them), and the ionisation energies of three dichalcogenides were within 0.15 eV of the usual values on a substrate, so that with the narrow gaps their affinities came out 0.4 to 0.6 eV too large, while wide-gap BN's ionisation energy was 1.5 eV too small. Those tests were all without HSE06."}, "notes": ["The gap is called direct or indirect in the zone of the layer's magnetic cell.", "X lies along the layer's a, and Y along its b.", "The layer's gap and levels depend on the Hubbard U, and on the program: in our tests on three such layers, two programs' gaps differed by 0.03 to 0.5 eV.", "The layer's other figures leave out spin–orbit coupling.", "The free layer keeps the order of spins that it has within the crystal, and no other was tried.", "The shortest contact between the crystal's layers is Cl–Cl.", "The layer was relaxed with about 14 Å of vacuum between its images, keeping its symmetry, and wasn't tested for distortions or unstable vibrations. Its cell is converged to about 0.3% by its stress, with any steps made between relaxations in fixed cells.", "The space group and the ground state are the bulk crystal's, as are the sizes of the errors in the later notes, though their warnings about the method hold for the layer too.", "The remaining notes are on the crystal's structure and ground state.", "The magnetic orders were compared without spin–orbit coupling, which is strong on W, and can change which is lowest.", "r²SCAN+U+rVV10 can choose the wrong magnetic order, or give one to a crystal that really has none."], "caution": "Some of these results are doubtful; see the notes after them.", "values": {"exfoliation_energy_meV_per_Å2": 12.2, "exfoliation_energy_meV_per_atom": 52, "exfoliation_energy_from_a_better_stacking_meV_per_Å2": 12.7, "layer_band_gap_eV": 0.85, "layer_gap_is_direct": null, "layer_least_direct_gap_eV": 0.86, "layer_least_direct_gap_at": "Y", "layer_band_gap_hse06_eV": 0.75, "layer_band_gap_with_spin_orbit_eV": 0.76, "layer_ionisation_energy_eV": 6.81, "layer_electron_affinity_eV": 5.96, "layer_magnetic_order": "antiferromagnetic", "layer_thickness_between_outermost_nuclei_Å": 2.98, "layer_strain_when_freed_percent": 0.2, "layer_spacing_in_the_crystal_Å": 5.79, "shortest_contact_between_layers_Å": 3.57}, "structure": {"free_layer": {"layer_group_in_its_standard_setting": "c211", "cell": {"a": 6.233, "b": 17.897, "gamma": 90.0}, "columns": ["element", "x", "y", "height_Å", "moment_within_its_sphere_μB"], "atoms": [["Mn", 0.0, 0.9271, 0.0, 4.42], ["Mn", 0.5, 0.4271, 0.0, -4.42], ["W", 0.0, 0.5157, 0.0, 1.86], ["W", 0.0, 0.7163, 0.0, -0.63], ["W", 0.5, 0.0157, 0.0, -1.86], ["W", 0.5, 0.2163, 0.0, 0.63], ["Cl", 0.3132, 0.5149, -1.489, -0.01], ["Cl", 0.8132, 0.0149, -1.489, 0.01], ["Cl", 0.3281, 0.9211, -1.392, 0.01], ["Cl", 0.8281, 0.4211, -1.392, -0.01], ["Cl", 0.3376, 0.119, -1.379, 0.0], ["Cl", 0.8376, 0.619, -1.379, 0.0], ["Cl", 0.3454, 0.3088, -1.351, 0.0], ["Cl", 0.8454, 0.8087, -1.351, 0.0], ["Cl", 0.2943, 0.711, -1.322, 0.04], ["Cl", 0.7943, 0.211, -1.322, -0.04], ["Cl", 0.2057, 0.211, 1.322, -0.04], ["Cl", 0.7057, 0.711, 1.322, 0.04], ["Cl", 0.1546, 0.8087, 1.351, 0.0], ["Cl", 0.6546, 0.3088, 1.351, 0.0], ["Cl", 0.1624, 0.619, 1.379, 0.0], ["Cl", 0.6624, 0.119, 1.379, 0.0], ["Cl", 0.1719, 0.4211, 1.392, -0.01], ["Cl", 0.6719, 0.9211, 1.392, 0.01], ["Cl", 0.1868, 0.0149, 1.489, 0.01], ["Cl", 0.6868, 0.5149, 1.489, -0.01]], "relaxed_in": "r²SCAN+U+rVV10 (U = 1.7 eV on Mn and 3 eV on W)"}, "bulk_crystal": {"cell": {"a": 6.219, "b": 17.864, "c": 11.83, "beta": 101.56}, "sites": [["Mn", "4e", 0, 0.0391, 0.25], ["W", "4e", 0, 0.2492, 0.25], ["W", "4e", 0, 0.4494, 0.25], ["Cl", "8f", 0.1089, 0.1569, 0.1324], ["Cl", "8f", 0.1149, 0.3462, 0.1294], ["Cl", "8f", 0.1244, 0.4545, 0.6318], ["Cl", "8f", 0.1358, 0.0508, 0.6236], ["Cl", "8f", 0.1596, 0.2458, 0.6373]], "relaxed_in": "r²SCAN+U+rVV10 (U = 1.7 eV on Mn and 3 eV on W)", "starting_structure": "a guess, made by putting other elements into another crystal's structure, and relaxing or resizing it with learned potentials"}}, "ground_state": {"method": "r²SCAN+U+rVV10", "program": "dft", "energy_above_hull_meV_per_atom": 15, "magnetic_order": "antiferromagnetic"}, "notes_on_the_results": {"notes": ["By an estimate from runs of rigid layers, the crystal would gain 0.5 meV/Å² by sliding its layers to another stacking.", "The layer's gap comes out indirect, with its valence top at Y and its conduction bottom at X, but by under 0.1 eV, too little for the method to settle.", "In HSE06, by the DFT code, at the same positions and without spin–orbit coupling, the layer's gap is 0.75 eV. The crystal's gap in HSE06 is 0.72 eV.", "In the DFT code's r²SCAN+U+rVV10, the layer's gap is 0.76 eV with spin–orbit coupling and 0.85 eV without. The run with the coupling was started with the spins along the layer's normal.", "The cell given is the layer's magnetic one, with 2 times the area of its chemical cell.", "Its electrons with a Hubbard U keep the orbitals that they fill in the crystal.", "The remaining notes are on the crystal's structure and ground state.", "The crystal's relaxation moved far from the starting structure.", "A U works against bonds between atoms of Mo or W, and favours moments in their place. In this crystal, atoms of Mo or W have moments, and their polyhedra share edges or faces. Not all such neighbours really bond. But if these do, their moments, their couplings and the gap may be false, and a form with shorter bonds may be more stable.", "The gap in r²SCAN+U+rVV10 may be too narrow, but a U on Mo or W can also open a gap in a crystal that is really a metal."]}, "run_times": {"this_property": ["r²SCAN+U+rVV10 single point, 9 runs (spin-polarised): from 37 s (26 atoms, 10 k-points, cell with vacuum) to 2.8 min (52 atoms, 40 k-points) on 16 vCPUs (Intel Xeon), summing to 12 min.", "r²SCAN+U+rVV10 relaxation in a fixed cell, 4 runs (26 atoms, 10 k-points, spin-polarised, cell with vacuum): from 69 s to 99 s (both of those: 6 steps) on 16 vCPUs (Intel Xeon), summing to 5.9 min.", "r²SCAN+U+rVV10 single point with band energies, 5 runs (26 atoms, spin-polarised): from 25 s (6 k-points, bands at 11 k-points) to 26 min (10 k-points, bands at 99 k-points, cell with vacuum) on 16 vCPUs, summing to 47 min.", "HSE06 single point with band energies, 4 runs (spin-polarised): from 86 s (52 atoms, 6 k-points, bands at 3 k-points) to 2.3 min (26 atoms, 3 k-points, bands at 6 k-points, cell with vacuum) on 32 vCPUs (Intel Xeon), summing to 7.9 min.", "PBEsol+U single point, 4 runs (3 k-points, spin-polarised): from 16 s (52 atoms) to 38 s (26 atoms, cell with vacuum) on 4 vCPUs (Intel Xeon), summing to 1.9 min.", "PBEsol+U search for the lowest filling of the orbitals (26 atoms, 3 k-points, spin-polarised, cell with vacuum, light settings): 4.4 min on 4 vCPUs (Intel Xeon).", "PBEsol+U search for the lowest filling of the orbitals (52 atoms, 3 k-points, spin-polarised, light settings): 2.7 min on 16 vCPUs (Intel Xeon).", "r²SCAN+U+rVV10+SOC single point with band energies (26 atoms, 6 k-points, bands at 11 k-points): 4.8 min on 16 vCPUs (Intel Xeon).", "Together these used 24 vCPU-hours."]}}